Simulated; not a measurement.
{"formula": "Na2LaBiS4", "space_group": "P2/m", "property": "refractive index and optical absorption", "method": {"name": "r²SCAN with spin–orbit coupling, by independent particles, with the shift that would give HSE06's gap without the coupling, and without excitons, local fields or phonons", "program": "dft", "known_error": "In our tests it missed 15 measured gaps of compounds of Tl, Pb or Bi by 0.4 eV on average, mostly too low, and eight refractive indices were 4% too high."}, "notes": ["Each transition is smeared by 0.1 eV, which limits how well an onset is placed.", "r²SCAN misplaces the f levels of La, so the transitions from or to them are unreliable.", "The remaining notes are on the crystal's structure and ground state.", "Without spin–orbit coupling, the gap in r²SCAN+rVV10 of a compound of Pb, Bi or Po can be far wider than the real one, as it is in PbTe and Bi₂Te₃.", "With spin–orbit coupling a gap in r²SCAN+rVV10 is usually too narrow, so it needn't be nearer the real one than the gap without."], "structure": {"cell": {"a": 7.03, "b": 4.12, "c": 7.127, "beta": 109.74}, "sites": [["Na", "1a", 0, 0, 0], ["Na", "1f", 0, 0.5, 0.5], ["La", "1e", 0.5, 0.5, 0], ["Bi", "1g", 0.5, 0, 0.5], ["S", "2m", 0.2597, 0, 0.7484], ["S", "2n", 0.2594, 0.5, 0.2576]], "relaxed_in": "r²SCAN+rVV10", "starting_structure": "a calculated one from the Alexandria database"}, "values": {"refractive_index_at_long_wavelengths": 2.61, "electronic_permittivity": 6.8, "refractive_index_at_589_nm": 2.93, "refractive_index_at_589_nm_by_polarisation": {"nearly perpendicular to the bc plane": 2.74, "at 5° from c": 2.99, "along b": 3.06}, "birefringence_at_long_wavelengths": 0.21, "birefringence_at_589_nm": 0.33, "abbe_number": null, "onset_of_direct_absorption_at_1_per_μm_eV": 2.43, "onset_above_band_gap_eV": 0.3, "onset_of_direct_absorption_at_10_per_μm_eV": 2.75, "direct_absorption_at_589_nm_per_μm": 0, "efficiency_of_an_ideal_solar_cell_0.5_μm_thick_by_direct_absorption_percent": 11.8}, "ground_state": {"method": "r²SCAN+rVV10", "program": "dft", "energy_above_hull_meV_per_atom": 0, "magnetic_order": "none"}, "notes_on_the_results": {"notes": ["Every transition is moved up by 0.33 eV, which without the coupling would make the least direct gap 2.87 eV, as in HSE06. The coupling narrows r²SCAN's least direct gap by 0.47 eV, to 2.07 eV, which the shift makes 2.40 eV. It narrows r²SCAN's band gap by 0.42 eV, and the same change turns the 2.54 eV in HSE06 into 2.12 eV.", "Some polarisation reaches 1 per μm at 2.40 eV, and at 2.53 eV all of them do, a spread of 0.13 eV. The first polarisation lies nearly perpendicular to the ab plane and the last along a, 88° apart.", "Up to 9 eV, the mean ε₂, smoothed by 0.1 eV, has peaks of 7.6 at 3.4 eV and 10 at 5.1 eV.", "The mean index rises by 0.4591 from 656 to 486 nm, for an Abbe number of 4.2, which doesn't count, since the crystal absorbs at or near those wavelengths.", "Sunlight (AM1.5G) offers 12.1 mA/cm² above the band gap of 2.12 eV, of which a film 500 nm thick on a mirror, with no reflection at its front, absorbs 7.1 by direct transitions. With only the radiative loss of a perfect absorber with that gap, a film's efficiency would be 11.8%.", "Without the coupling, by the same functional and shift, absorption would reach 1 per μm at 2.97 eV, which is 0.43 eV above its band gap of 2.54 eV; the spread between polarisations would be 0.36 eV; the index at 589 nm would be 2.75; a film's efficiency would be 4.3%."]}, "run_times": {"this_property": ["r²SCAN single point, 2 runs (8 atoms): 10 s (54 k-points) and 22 s (224 k-points) on 4 vCPUs (Intel Xeon).", "r²SCAN single point with band energies, 3 runs (8 atoms, 54 k-points): from 13 s (bands at 11 k-points) to 18 s (bands at 115 k-points) on 4 vCPUs (Intel Xeon), summing to 45 s.", "HSE06 single point with band energies (8 atoms, 54 k-points, bands at 8 k-points): 17 s on 16 vCPUs (Intel Xeon).", "r²SCAN+SOC single point with band energies (8 atoms, 54 k-points, with a search for the band edges over many further k-points): 13 s on 16 vCPUs (Intel Xeon).", "r²SCAN+SOC single point with independent-particle optics (8 atoms, 96 k-points, 2,592-point k-mesh for the optics, 166 bands): 11 min on 16 vCPUs (Intel Xeon).", "r²SCAN single point with independent-particle optics (8 atoms, 96 k-points, 2,592-point k-mesh for the optics, 83 bands): 60 s on 16 vCPUs (Intel Xeon).", "r²SCAN single point with independent-particle optics (8 atoms, 96 k-points, 24-point k-mesh for the optics, 83 bands, k·p interpolation between the k-points): 83 s on 4 vCPUs (Intel Xeon).", "Together these used 3.4 vCPU-hours."]}}